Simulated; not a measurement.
{"series": "Fluorite oxides with 2 Ti on cation sites, in a cell of 32 formula units, as a (001) film at +3% strain", "what_changes": "the host", "about": "These values are gathered from the members' own records, and the series may have further members that aren't given here. A pair of members is compared in the methods that have both. The methods disagree on it if two put it in opposite orders, each by more than any stated margin, and it's otherwise too close to tell if one is within that margin. Signs are counted likewise. A percentage is null where the mean size is within the margin. Agreement between methods doesn't show that they're right.", "quantities": [{"quantity": "the monoclinic (P2₁/c) phase's energy over that of the polar phase in the film's named orientation, in meV per formula unit", "methods_and_checks": ["DFT, from structures that the learned potential PET-MAD proposed. Each semilocal functional has its own relaxations, and any other method is a single point on those of r²SCAN+rVV10. A film is a bulk cell, strained from its own composition's stress-free polar phase. This phase takes its lowest orientation on that plane in r²SCAN+rVV10, while the polar one that it's set against isn't turned. The other methods mostly keep that orientation, which needn't be their lowest. The nearest checks against measurements follow, for r²SCAN+rVV10. The tetragonal phase's energy over the monoclinic's at 0 K, against the heats of that change in hot HfO2 and ZrO2: 28% too high on 2 values (mark 30%); the change is 98% off. This missed our marks. Whether the dopants with which one lab found a high remanent polarisation (Y, La, Sr, Ba, Nd, Sm and Er) favour polar over monoclinic HfO2, at 6.25%, more than those with a low one (Al, Ga, In, Mg, Co and Ni): 42 of 42 pairs go the right way. This met our marks. The order within either group wasn't tested. Which way HfO2's phases move with more Y, Sr, Ba, Mg or Ce, against experiment: 5 of 6 go the right way. This met our marks. The wrong one is Mg's."], "members": [{"member": "Hf0.5Zr0.5O2", "note": "The polar phase isn't kept in r²SCAN.", "r²SCAN+rVV10": -97.0, "PBEsol": -114.2, "LDA": -110.1, "HSE06": -115.2}, {"member": "HfO2", "note": "No value, as the polar phase distorted past our own limits for counting it as that phase, or changed its variant."}, {"member": "ZrO2", "note": "The polar phase isn't kept in r²SCAN.", "r²SCAN+rVV10": -88.3, "PBEsol": -106.9, "LDA": -102.4, "HSE06": -112.3}], "agreement": {"margin": 2.0, "all methods": {"on_each_member's_sign": {"agree": 2, "disagree": 0}, "on_each_pair's_order": {"agree": 1, "disagree": 0}}, "PBEsol against r²SCAN+rVV10": {"on_each_member's_sign": {"agree": 2, "disagree": 0}, "on_each_pair's_order": {"agree": 1, "disagree": 0}, "mean_difference": -17.9, "mean_absolute_difference_as_percent_of_the_mean_size": 19.3, "mean_absolute_difference_in_changes_between_members_as_percent_of_their_mean_size": 16.1}, "LDA against r²SCAN+rVV10": {"on_each_member's_sign": {"agree": 2, "disagree": 0}, "on_each_pair's_order": {"agree": 1, "disagree": 0}, "mean_difference": -13.6, "mean_absolute_difference_as_percent_of_the_mean_size": 14.7, "mean_absolute_difference_in_changes_between_members_as_percent_of_their_mean_size": 11.5}, "HSE06 against r²SCAN+rVV10": {"on_each_member's_sign": {"agree": 2, "disagree": 0}, "on_each_pair's_order": {"agree": 1, "disagree": 0}, "mean_difference": -21.1, "mean_absolute_difference_as_percent_of_the_mean_size": 22.8, "mean_absolute_difference_in_changes_between_members_as_percent_of_their_mean_size": 66.7}}}, {"quantity": "the best-oriented polar phase's energy over that of the polar phase in the film's named orientation, in meV per formula unit", "methods_and_checks": ["DFT, from structures that the learned potential PET-MAD proposed. Each semilocal functional has its own relaxations, and any other method is a single point on those of r²SCAN+rVV10. A film is a bulk cell, strained from its own composition's stress-free polar phase. This phase takes its lowest orientation on that plane in r²SCAN+rVV10, while the polar one that it's set against isn't turned. The other methods mostly keep that orientation, which needn't be their lowest. The nearest checks against measurements follow, for r²SCAN+rVV10. The tetragonal phase's energy over the monoclinic's at 0 K, against the heats of that change in hot HfO2 and ZrO2: 28% too high on 2 values (mark 30%); the change is 98% off. This missed our marks. Whether the dopants with which one lab found a high remanent polarisation (Y, La, Sr, Ba, Nd, Sm and Er) favour polar over monoclinic HfO2, at 6.25%, more than those with a low one (Al, Ga, In, Mg, Co and Ni): 42 of 42 pairs go the right way. This met our marks. The order within either group wasn't tested. Which way HfO2's phases move with more Y, Sr, Ba, Mg or Ce, against experiment: 5 of 6 go the right way. This met our marks. The wrong one is Mg's."], "members": [{"member": "Hf0.5Zr0.5O2", "note": "The polar phase isn't kept in r²SCAN.", "r²SCAN+rVV10": -21.8, "PBEsol": -19.6, "LDA": -19.3, "HSE06": -22.1}, {"member": "HfO2", "note": "No value, as the polar phase distorted past our own limits for counting it as that phase, or changed its variant."}, {"member": "ZrO2", "note": "The polar phase isn't kept in r²SCAN.", "r²SCAN+rVV10": -19.0, "PBEsol": -17.1, "LDA": -17.3, "HSE06": -20.4}], "agreement": {"margin": 2.0, "all methods": {"on_each_member's_sign": {"agree": 2, "disagree": 0}, "on_each_pair's_order": {"agree": 0, "disagree": 0, "too_close_to_tell": 1}}, "PBEsol against r²SCAN+rVV10": {"on_each_member's_sign": {"agree": 2, "disagree": 0}, "on_each_pair's_order": {"agree": 1, "disagree": 0}, "mean_difference": 2.05, "mean_absolute_difference_as_percent_of_the_mean_size": 10.0, "mean_absolute_difference_in_changes_between_members_as_percent_of_their_mean_size": 10.7}, "LDA against r²SCAN+rVV10": {"on_each_member's_sign": {"agree": 2, "disagree": 0}, "on_each_pair's_order": {"agree": 0, "disagree": 0, "too_close_to_tell": 1}, "mean_difference": 2.1, "mean_absolute_difference_as_percent_of_the_mean_size": 10.3, "mean_absolute_difference_in_changes_between_members_as_percent_of_their_mean_size": 28.6}, "HSE06 against r²SCAN+rVV10": {"on_each_member's_sign": {"agree": 2, "disagree": 0}, "on_each_pair's_order": {"agree": 0, "disagree": 0, "too_close_to_tell": 1}, "mean_difference": -0.85, "mean_absolute_difference_as_percent_of_the_mean_size": 4.2, "mean_absolute_difference_in_changes_between_members_as_percent_of_their_mean_size": 39.3}}}, {"quantity": "the polar phase's gap, in eV", "methods_and_checks": ["DFT, from structures that the learned potential PET-MAD proposed. Each semilocal functional has its own relaxations, and any other method is a single point on those of r²SCAN+rVV10. A film is a bulk cell, strained from its own composition's stress-free polar phase. The gap counts a defect's level. The nearest checks against measurements follow. The HSE06 gap, against a film of Hf0.5Zr0.5O2: 6% too high on 1 value (mark 10%). This met our marks."], "members": [{"member": "Hf0.5Zr0.5O2", "note": "The polar phase isn't kept in r²SCAN.", "r²SCAN+rVV10": 3.52, "PBEsol": 3.12, "LDA": 3.07, "HSE06": 4.79}, {"member": "HfO2", "note": "No value, as the polar phase distorted past our own limits for counting it as that phase, or changed its variant."}, {"member": "ZrO2", "note": "The polar phase isn't kept in r²SCAN.", "r²SCAN+rVV10": 3.53, "PBEsol": 3.13, "LDA": 3.11, "HSE06": 4.79}], "agreement": {"margin": 0.03, "all methods": {"on_each_member's_sign": {"agree": 2, "disagree": 0}, "on_each_pair's_order": {"agree": 0, "disagree": 0, "too_close_to_tell": 1}}, "PBEsol against r²SCAN+rVV10": {"on_each_member's_sign": {"agree": 2, "disagree": 0}, "on_each_pair's_order": {"agree": 0, "disagree": 0, "too_close_to_tell": 1}, "mean_difference": -0.4, "mean_absolute_difference_as_percent_of_the_mean_size": 11.3, "mean_absolute_difference_in_changes_between_members_as_percent_of_their_mean_size": null}, "LDA against r²SCAN+rVV10": {"on_each_member's_sign": {"agree": 2, "disagree": 0}, "on_each_pair's_order": {"agree": 0, "disagree": 0, "too_close_to_tell": 1}, "mean_difference": -0.435, "mean_absolute_difference_as_percent_of_the_mean_size": 12.3, "mean_absolute_difference_in_changes_between_members_as_percent_of_their_mean_size": null}, "HSE06 against r²SCAN+rVV10": {"on_each_member's_sign": {"agree": 2, "disagree": 0}, "on_each_pair's_order": {"agree": 0, "disagree": 0, "too_close_to_tell": 1}, "mean_difference": 1.27, "mean_absolute_difference_as_percent_of_the_mean_size": 35.9, "mean_absolute_difference_in_changes_between_members_as_percent_of_their_mean_size": null}}}, {"quantity": "the barrier on the lowest free path found, in meV per formula unit", "methods_and_checks": ["DFT, from structures that the learned potential PET-MAD proposed. Each semilocal functional has its own relaxations, and any other method is a single point on those of r²SCAN+rVV10. A film is a bulk cell, strained from its own composition's stress-free polar phase. A barrier is its top over the starting state, so it leaves out the larger climb from any lower structure on the way. On a free path the rows of atoms needn't reverse in step, so its barrier depends on the cell's size. The main method is r²SCAN+rVV10. The other methods have only the saddle that is highest in the main one. Barriers have no measured values. The nearest checks against measurements follow, for r²SCAN+rVV10. The steepest slope of a uniform reversal's energy against its polarisation, on the route where it's least, against the coercive fields along c of (111) HfO2 films with Ce, Y or Zr: 7.7 times as large on 5 values (mark 50%). This missed our marks. Films switch by nuclei and moving walls."], "members": [{"member": "Hf0.5Zr0.5O2", "note": "The polar phase isn't kept in r²SCAN. Its rows are in step at its top. Not every route had a reversed state to search towards. Its own record lists a doubt. In PET-MAD the free path passes through a structure 97 meV per formula unit below both polar states. The barrier that is given counts from the start, and the climb out of that structure is larger. The structure found as the free path's top lies no higher than an end of its path in HSE06 (1.1 meV per formula unit), so it's no top there, and isn't given as a barrier.", "r²SCAN+rVV10": 4.6, "PBEsol": 3.3, "LDA": 6.4}, {"member": "HfO2", "note": "No value, as the polar phase distorted past our own limits for counting it as that phase, or changed its variant."}, {"member": "ZrO2", "note": "The polar phase isn't kept in r²SCAN. Its rows are in step at its top. Its own record lists a doubt. In PET-MAD the free path passes through a structure 86 meV per formula unit below both polar states. The barrier that is given counts from the start, and the climb out of that structure is larger. The structure found as the free path's top lies no higher than an end of its path in PBEsol (0.0 meV per formula unit) and HSE06 (-1.6 meV per formula unit), so it's no top there, and isn't given as a barrier.", "r²SCAN+rVV10": 0.1, "LDA": 2.1}], "agreement": {"margin": 2.0, "all methods": {"on_each_member's_sign": {"agree": 1, "disagree": 0, "too_close_to_tell": 1}, "on_each_pair's_order": {"agree": 1, "disagree": 0}}, "LDA against r²SCAN+rVV10": {"on_each_member's_sign": {"agree": 1, "disagree": 0, "too_close_to_tell": 1}, "on_each_pair's_order": {"agree": 1, "disagree": 0}, "mean_difference": 1.9, "mean_absolute_difference_as_percent_of_the_mean_size": 80.9, "mean_absolute_difference_in_changes_between_members_as_percent_of_their_mean_size": 4.4}}}, {"quantity": "the polarisation that reverses by the tetragonal structure, in μC/cm²", "methods_and_checks": ["DFT, from structures that the learned potential PET-MAD proposed. Each semilocal functional has its own relaxations, and any other method is a single point on those of r²SCAN+rVV10. A film is a bulk cell, strained from its own composition's stress-free polar phase. The nearest checks against measurements follow, for r²SCAN+rVV10. The polarisation by the tetragonal route, against spontaneous ones inferred from Y-doped HfO2 films: 12% off on 3 values (mark 20%). This met our marks. That polarisation, against √3 times the remanent one of (111) HfO2 films with Ce, Y or Zr: 2.1 times as large on 5 values (mark 20%); the changes are 46% off; 2 of 2 go the right way. This missed our marks. A remanent value counts only the part of a film that is polar and switches."], "members": [{"member": "Hf0.5Zr0.5O2", "note": "The polar phase isn't kept in r²SCAN.", "r²SCAN+rVV10": 37.1, "PBEsol": 38.1, "LDA": 43.7}, {"member": "HfO2", "note": "No value, as the polar phase distorted past our own limits for counting it as that phase, or changed its variant."}, {"member": "ZrO2", "note": "The polar phase isn't kept in r²SCAN.", "r²SCAN+rVV10": 35.6, "PBEsol": 37.1, "LDA": 42.8}], "agreement": {"margin": 0.3, "all methods": {"on_each_member's_sign": {"agree": 2, "disagree": 0}, "on_each_pair's_order": {"agree": 1, "disagree": 0}}, "PBEsol against r²SCAN+rVV10": {"on_each_member's_sign": {"agree": 2, "disagree": 0}, "on_each_pair's_order": {"agree": 1, "disagree": 0}, "mean_difference": 1.25, "mean_absolute_difference_as_percent_of_the_mean_size": 3.4, "mean_absolute_difference_in_changes_between_members_as_percent_of_their_mean_size": 33.3}, "LDA against r²SCAN+rVV10": {"on_each_member's_sign": {"agree": 2, "disagree": 0}, "on_each_pair's_order": {"agree": 1, "disagree": 0}, "mean_difference": 6.9, "mean_absolute_difference_as_percent_of_the_mean_size": 19.0, "mean_absolute_difference_in_changes_between_members_as_percent_of_their_mean_size": 40.0}}}]}